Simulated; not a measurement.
{"formula": "Sr5Ca6La", "space_group": "Immm", "property": "altermagnetism and spin splitting", "method": {"name": "r²SCAN", "program": "dft", "known_error": "Its classing of a given order agreed with a second analysis for all 137 antiferromagnets in our tests, so it is as sure as the calculated order and structure."}, "notes": ["In the calculated order, spins are opposed in all of the La–La pairs at 6.41 Å and in none at 9.27 Å. The real crystal's pattern can be another.", "The remaining notes are on the crystal's structure and ground state.", "r²SCAN can give a metal moments that are too large, or that the real one lacks, and can choose the wrong order."], "caution": "The crystal's structure or ground state is in some doubt; see the notes after the results.", "structure": {"cell": {"a": 6.413, "b": 9.272, "c": 19.377}, "sites": [["Sr", "2a", 0, 0, 0], ["Sr", "4i", 0, 0, 0.3308], ["Sr", "4j", 0.5, 0, 0.1653], ["Ca", "4h", 0, 0.2316, 0.5], ["Ca", "8l", 0, 0.2617, 0.1613], ["La", "2d", 0.5, 0, 0.5]], "relaxed_in": "r²SCAN", "starting_structure": "a calculated one from the Alexandria database"}, "values": {"is_altermagnet": false, "largest_spin_moment_within_a_sphere_μB": 0.91}, "ground_state": {"method": "r²SCAN", "program": "dft", "energy_above_hull_meV_per_atom": 43, "magnetic_order": "antiferromagnetic"}, "notes_on_the_results": {"notes": ["It isn't an altermagnet, since a translation takes one spin's atoms to the other's, which makes the two spins' bands the same at every k-point. None of the orders that were searched is one.", "The remaining notes are on the crystal's structure and ground state.", "The crystal's relaxation moved far from the starting structure.", "In its magnetic order, a distortion strains the crystal by up to 0.8% and shifts atoms by up to 0.06 Å, which is averaged out in the structure that is given."]}}